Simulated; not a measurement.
{"material": "P4/nmm LaOF(001) on Fm-3m Pd(100)", "what": "A dielectric film's permittivity, and the inverse capacitance of its ideal interface, calculated in r²SCAN+rVV10", "check_against_measurements": "The interface capacitance from this method failed its check against measurements, so it is only an ideal, abrupt interface's and shouldn't be taken for a real device's. On six measured capacitors it did worse than guessing, being about 60 m²/F too low for two of amorphous Al₂O₃, for which sapphire stood in, and from 7 too low to 9 too high for the others. The permittivities were far better than guessing, but also missed the bars that were set beforehand: the static one through a few crystals with soft modes, and the electronic one narrowly.", "cell": {"method": "Both lattices are from r²SCAN+rVV10 in VASP, and the electrode is strained to fit the film. This is the pair's smallest fit, whose faces needn't be those that would grow. The learned potential PET-MAD, with D3's dispersion, relaxed 32 placings and chose the endings and how the two lie. r²SCAN+rVV10 in our DFT code then relaxed the stack to 0.01 eV/Å, within any symmetry that it nearly had, and with the electrode's last 3 Å held where that potential left it. The DFT runs have no spin. It wasn't searched for unstable modes, and nothing tests whether the two would react.", "film": {"bulk_lattice_lengths_A": [4.059, 4.059, 5.797], "atoms": 24, "thickness_between_outer_atoms_A": 22.3, "plane_at_the_interface_before_relaxing": "1 F"}, "electrode": {"bulk_lattice_lengths_A": [3.897, 3.897, 3.897], "atoms": 10, "thickness_between_outer_atoms_A": 7.2, "plane_at_the_interface_before_relaxing": "2 Pd", "strain_in_the_plane": "+4.1% and +4.1%"}, "shortest_distance_across": "2.39 Å, from the electrode's Pd to the film's F"}, "definitions": "The permittivity is along the film's normal. For a film of thickness t, 1/C per area is t/(ε ε₀) plus this one interface's inverse capacitance, and a capacitor's other interface adds its own. t counts from where the film would begin if all its atoms had the density of its middle, and each Å by which that plane is moved into the film adds 11.29/ε m²/F. A negative value only means that the film acts thinner than t. The added oxide thickness is the same quantity in Å of SiO₂. The electrode's imperfect screening is included. A small part of that, the Fermi level's rise within its bands, was worked out from its levels outside the program. Here t counts from 1.21 Å above the electrode's highest atom. Our DFT code's own output counts t from the input's dielectric_boundary, midway between the two sides, and lacks that small part, so it prints another value.", "with_relaxed_ions": {"method": "r²SCAN+rVV10, on 7×7 k-points with 0.15 eV of Gaussian smearing. A charged sheet over the film draws in 3×10¹² electrons per cm², and the values come from a straight line through the potential's change in the film. The ions relax in its field, at 0 K, with the film free along its normal and in shear but clamped in its plane. Constant forces cancel those that the first relaxation left.", "program": "Our DFT code (PAW, 500 eV)", "known_error": "The permittivity was a median of 4% from measurements at room temperature, on 39 crystals, but four of the five measured above 30 came out 18 to 110% too high. The inverse capacitance failed its check, and in trials on about 40 stacks a thicker film, a tighter relaxation or an electrode's finer k-mesh moved it by up to 0.8 m²/F, but for one that then fell into another structure.", "warnings": ["Some of these results are doubtful; see the notes after them."], "errors_from_the_lines_bend_and_any_leak_alone": {"permittivity": 0.5, "inverse_capacitance_m2_per_F": 0.6}, "static_permittivity": 10.7, "inverse_interface_capacitance_m2_per_F": -0.2, "added_oxide_thickness_A": -0.1, "notes_on_the_results": {"warnings": ["The gate stack's results may be inaccurate because the permittivity varies by 4.8% near the middle of the film. Use a thicker film of one material."]}}, "with_frozen_ions": {"method": "r²SCAN+rVV10, on 7×7 k-points with 0.15 eV of Gaussian smearing. A charged sheet over the film draws in 3×10¹² electrons per cm², and the values come from a straight line through the potential's change in the film. The ions are frozen.", "program": "Our DFT code (PAW, 500 eV)", "known_error": "The permittivity was 5% too high on average, against 36 measured crystals. This inverse capacitance wasn't compared with measurements. A k-mesh twice as fine moved it by up to 0.3 m²/F on ten electrodes. VASP repeated it within 0.5 on five of the six stacks that had a value in both codes.", "warnings": ["Some of these results are doubtful; see the notes after them."], "errors_from_the_lines_bend_and_any_leak_alone": {"permittivity": 0.06, "inverse_capacitance_m2_per_F": 0.8}, "electronic_permittivity": 3.15, "inverse_interface_capacitance_m2_per_F": -1.0, "added_oxide_thickness_A": -0.3, "notes_on_the_results": {"warnings": ["The gate stack's results may be inaccurate because the permittivity varies by 1.8% near the middle of the film. Use a thicker film of one material."]}}, "bulk_crystal": {"method": "The dielectric response of the film's bulk crystal in r²SCAN+rVV10, along the film's normal, at 0 K and in a fixed cell", "program": "our DFT code", "known_error": "Against measurements, the electronic value was 5% too high on average (41 crystals). The static one was a median of 5% off (43), but up to 60% too high where a mode is soft, and over three times too high in rutile.", "pressure_at_this_lattice_GPa": 0.3, "static_permittivity": 10.7, "electronic_permittivity": 3.15}, "structure": {"about": "As relaxed above. The first 24 atoms are the film's.", "cell_in_the_plane_A": [[4.059, 0.0], [0.0, 4.059]], "symbols": "F La O O La F F La O O La F F La O O La F F La O O La F Pd Pd Pd Pd Pd Pd Pd Pd Pd Pd", "positions_A": "0.19 4.21 37.34; 4.24 2.18 36.00; 4.24 0.15 34.60; 2.21 2.18 34.87; 2.21 4.21 33.47; 0.18 0.15 31.76; 2.21 2.18 31.88; 0.18 2.18 30.17; 0.18 0.15 28.90; 2.21 2.18 28.93; 2.21 0.15 27.66; 0.18 0.15 26.00; 2.21 2.18 26.02; 0.19 2.18 24.37; 0.19 0.15 23.11; 2.21 2.18 23.11; 2.21 0.15 21.85; 0.19 0.15 20.22; 2.22 2.18 20.20; 4.24 2.17 18.56; 4.24 4.22 17.34; 2.22 2.16 17.29; 2.20 4.14 16.08; 0.30 2.64 15.07; 3.40 3.69 6.00; 3.40 1.66 7.80; 3.40 3.69 9.58; 3.39 1.65 11.37; 3.37 3.72 13.18; 1.37 1.66 6.00; 1.37 3.69 7.80; 1.36 1.67 9.58; 1.38 3.70 11.37; 1.40 1.63 13.21"}, "run_times": ["structure search with the learned potential PET-MAD and D3 (34 atoms): 53 s on 16 vCPUs (Intel Xeon).", "r²SCAN+rVV10 relaxation of the stack in our DFT code (34 atoms): 366 s on 16 vCPUs (AMD EPYC).", "r²SCAN+rVV10 gating of the stack with frozen ions in our DFT code (34 atoms): 212 s on 16 vCPUs (AMD EPYC).", "r²SCAN+rVV10 gating of the stack with relaxed ions in our DFT code (34 atoms): 1,198 s on 16 vCPUs (AMD EPYC).", "r²SCAN+rVV10 dielectric response of the bulk crystal in our DFT code (6 atoms): 29 s on 16 vCPUs (AMD EPYC)."]}